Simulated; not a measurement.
{"formula": "CaPdAuSn", "space_group": "F-43m", "property": "optical response and colour of a metal", "method": {"name": "r²SCAN", "program": "dft", "known_error": "In our tests on 21 metals, its reflectance near 633 nm missed the measured one by 4 percentage points in the median, but by 19 to 28 in copper, TiN and AuAl₂, and in an earlier test by 38 in VN."}, "notes": ["The spectrum is that of independent particles, without local fields or spin–orbit coupling. The free electrons' damping isn't calculated, but taken as 0.1 eV. The transitions between bands are smeared by 0.1 eV, and their lifetimes, which would smooth peaks and dips, are left out.", "A reflectance is a flat surface's at normal incidence, and the colour is that of its mirror reflection in daylight. They and ε are means over polarisations. The film is free-standing and has that mean ε, and the sunlight is AM1.5G. The sphere is far smaller than the wavelength, and a value for a range is a mean over photon energy.", "r²SCAN puts the filled d bands of Au too high, so any transitions from them begin too low, in a true metal by some tenths of an eV.", "The lowest plasmon is taken as the first energy at which ε₁ rises through zero with an ε₂ under 2, or under 5 if that zero is sharp. The strongest peak of energy loss can lie far higher. Over 8 eV ε₁ often grazes zero, so the plasmon can be many eV wide, and another zero could have counted. Its energy hasn't been tested against measurement."], "structure": {"cell": {"a": 6.86}, "sites": [["Ca", "4a", 0, 0, 0], ["Pd", "4c", 0.25, 0.25, 0.25], ["Au", "4d", 0.75, 0.75, 0.75], ["Sn", "4b", 0.5, 0.5, 0.5]], "relaxed_in": "r²SCAN", "starting_structure": "a calculated one from the Alexandria database"}, "values": {"unscreened_plasma_energy_of_free_electrons_eV": 6.02, "lowest_plasmon_eV": 12.14, "interband_onset_eV": null, "reflectance_percent": {"450 nm": 47, "550 nm": 74, "633 nm": 79, "650 nm": 80}, "permittivity_at_633_nm": {"ε1": -18, "ε2": 12}, "interband_ε2": {"0.5 eV": 47, "0.75 eV": 39, "1 eV": 22, "1.25 eV": 19, "1.5 eV": 35, "2 eV": 10, "3 eV": 6.3, "5 eV": 7.3}, "plasmonic_quality_−ε1/ε2_at_633_nm": 1.6, "colour_CIELAB": {"L*": 89, "a*": -4, "b*": 21, "C*": 22}, "sunlight_absorbed_by_an_opaque_piece_percent": 30, "daylight_through_a_10_nm_film_percent": 40, "absorption_of_a_small_sphere_in_water_um2_per_um3": {"400 to 700 nm": 30, "700 to 1350 nm": 4.2}, "mean_interband_ε2_from_800_to_2500_nm": 30}, "ground_state": {"method": "r²SCAN", "program": "dft", "energy_above_hull_meV_per_atom": 119, "magnetic_order": "none"}, "notes_on_the_results": {"notes": ["The mean ε₁ first rises through zero at 3.81 eV, but with an ε₂ of 4.6 that is too damped to count as a plasmon. With such a loss a zero counts only if its width is under a fifth of its energy, and this one's width is 1.38 eV. The lowest zero that is sharp, or has little loss, is the plasmon at 12.14 eV.", "Up to 8 eV, the mean ε₂ of the transitions between bands has local peaks of 36 at 1.6 eV, 6.5 at 3.1 eV and 8.1 at 4.7 eV. It is already over 1 at 0.3 eV, the lowest energy that is looked at, so no onset is given. A clear window, in which it stays under 1 just above the plasmon, is looked for only where the plasmon lies under 5 eV.", "Between 0.5 and 5 eV, a small sphere of it in water absorbs with its most prominent peak at 3.68 eV, where its cross-section for each volume is 60 μm² per μm³ and ε is −0.73 + 5.0i. The sphere's plasmon needs ε₁ near −3.5 and a small ε₂."]}, "run_times": {"this_property": ["r²SCAN single point with independent-particle optics (4 atoms, 9×9×9 k-mesh, 66 bands, k·p interpolation between the k-points): 27 s on 4 vCPUs (AMD EPYC)."]}}